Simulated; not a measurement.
{"formula": "Ta2AuAl", "space_group": "Pmmm", "property": "plasma frequency and Fermi velocity", "method": {"name": "r²SCAN", "program": "The DFT code and BoltzTraP2 26.3.1", "known_error": "In our tests on 28 metals, its plasma frequencies missed the measured ones by 13% in the median and were mostly too high, most of all in the magnets Fe and FeSn, at 1.7 and 2.6 times the measured."}, "notes": ["BoltzTraP2 interpolated the bands from 3244 irreducible k-points. The sums over the Fermi surface are at 300 K, without spin–orbit coupling. The plasma frequency is Drude's, unscreened. All electrons are taken to have one mean free path λ, which isn't calculated. Correlations that make electrons heavier are left out."], "structure": {"cell": {"a": 2.89, "b": 4.199, "c": 5.565}, "sites": [["Ta", "2q", 0, 0, 0.2575], ["Au", "1f", 0.5, 0.5, 0], ["Al", "1h", 0.5, 0.5, 0.5]], "relaxed_in": "r²SCAN", "starting_structure": "a calculated one from the Alexandria database"}, "values": {"plasma_frequency_eV": 4.2, "rms_fermi_velocity_1e5_m_per_s": 4.92, "resistivity_times_mean_free_path_1e-16_ohm_m2": 15.0, "lowest_plasma_frequency_eV": 2.94, "highest_plasma_frequency_eV": 5.21, "resistivity_times_mean_free_path_along_best_axis_1e-16_ohm_m2": 10.5, "resistivity_times_mean_free_path_along_worst_axis_1e-16_ohm_m2": 27.1}, "ground_state": {"method": "r²SCAN", "program": "dft", "energy_above_hull_meV_per_atom": 85, "magnetic_order": "none"}, "notes_on_the_results": {"notes": ["The plasma frequency is 5.21 eV along a, 4.15 along c and 2.94 along b, with a root mean square of 4.20. On their own k-mesh, these sums have 0.47 states per eV and atom at the Fermi level.", "The resistivity times λ is 10.5 × 10⁻¹⁶ Ω m² along a, 14.7 along c and 27.1 along b, with a harmonic mean of 15.0."]}, "run_times": {"this_property": ["r²SCAN single point with band energies, 5 runs (4 atoms, 630 k-points): from 9 s (bands at 192 k-points) to 21 s (bands at 462 k-points) on 4 vCPUs (Intel Xeon), summing to 81 s.", "r²SCAN single point with band energies, 3 runs (4 atoms, 630 k-points): from 11 s (bands at 1,221 k-points) to 15 s (bands at 1,622 k-points) on 16 vCPUs (Intel Xeon), summing to 39 s.", "BoltzTraP2, band interpolation and Boltzmann transport, 3 runs (4 atoms, 4 bands): from 5 s (192 irreducible k-points) to 11 s (1,221 irreducible k-points) on 4 vCPUs (AMD EPYC), summing to 22 s.", "BoltzTraP2, band interpolation and Boltzmann transport (4 atoms, 4 bands, 3,244 irreducible k-points): 49 s on 32 vCPUs (AMD EPYC).", "Together these used 43 vCPU-minutes."]}}